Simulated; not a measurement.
{"formula": "Sc2Ge2O7", "space_group": "Fd-3m", "property": "lattice thermal conductivity", "of": {"temperature_K": 300}, "method": {"name": "harmonic phonons by finite displacements in r²SCAN", "program": "Our DFT code for the forces and phonopy 4.13 for the interpolation, with our own scripts for the force constants and sums", "known_error": "In our tests of r²SCAN, 11 of 136 crystals with a measured structure had an imaginary mode, and in 7 crystals whose lowest mode was at 20i to 73i cm⁻¹, VASP's lay within 9 cm⁻¹ of it."}, "notes": ["The remaining notes are on the crystal's structure and ground state.", "The gap in r²SCAN is typically 20 to 30% too narrow, by our tests."], "caution": "Some of these results are doubtful; see the notes after them.", "structure": {"origin_choice": 2, "cell": {"a": 9.607}, "sites": [["Sc", "16c", 0, 0, 0], ["Ge", "16d", 0.5, 0.5, 0.5], ["O", "8a", 0.125, 0.125, 0.125], ["O", "48f", 0.4181, 0.125, 0.125]], "relaxed_in": "r²SCAN", "starting_structure": "a calculated one from the Materials Project"}, "values": {"conductivity_W_per_m_K": null}, "ground_state": {"method": "r²SCAN", "program": "our DFT code", "energy_above_hull_meV_per_atom": 0, "magnetic_order": "none"}, "notes_on_the_results": {"notes": ["No conductivity was calculated, since the Boltzmann equation needs every phonon to be real.", "There are imaginary modes at 2 of the 3 wavevectors that were calculated. The lowest calculated mode is 23i cm⁻¹ at Γ. It has 97% of its kinetic energy on Sc. Sc moves furthest. So the crystal would probably distort at 0 K, unless zero-point motion prevents it. Heat can make such a structure stable, which harmonic phonons can't show."]}, "run_times": {"this_property": ["Our DFT code, r²SCAN single point (22 atoms, 4×4×4 k-mesh): 11 s on 4 vCPUs (AMD EPYC).", "Our DFT code, r²SCAN single point, 19 runs: from 9 s (22 atoms, 4×4×4 k-mesh) to 27 s (44 atoms, 32 k-points) on 16 vCPUs (AMD EPYC), summing to 6.0 min.", "Our DFT code, r²SCAN DFPT permittivity and Born charges with their ground state (22 atoms, 4×4×4 k-mesh, further k-points of its own for the field's response): 45 s on 4 vCPUs (Intel Xeon Platinum 8259CL).", "phonopy, phonon spectrum and thermal properties from given force constants (22 atoms): 4 s on 4 vCPUs (AMD EPYC).", "phonopy, phonon density of states from given force constants (22 atoms): 3 s on 4 vCPUs (AMD EPYC).", "Together these used 99 vCPU-minutes."]}}